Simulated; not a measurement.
{"material": "amorphous SiO₂/largely crystalline HfO₂ with an oxide layer of 75% Nd and 25% Mo", "family": "dipole layers between amorphous silica and largely crystalline hafnia", "design": {"dopant": "Nd", "codopant": "Mo", "share": 25}, "added_cations_1e14_per_cm2": {"Mo": 1.81, "Nd": 5.44}, "method": "Learned potentials made this structure. NEP89 quenched the two films, and PET-MAD relaxed them, and then, with every mass set to 25 u, melted the middle of the stack at 5000 K, held it at 3200 K for 4.5 ps, cooled it to 1400 K in 9 ps and then to 100 K, and relaxed it. r²SCAN in our DFT code at 500 eV (PAW, Γ point, dipole correction) then relaxed it for up to 12 steps, towards 0.12 eV/Å. Atoms tagged 0 stayed where the potentials put them, and those tagged 2 moved as one body. The undoped stacks' and crystalline oxides' values were calculated beforehand in our DFT code, with the same PAW files. A threshold shift is the vacuum step of a blank, which is the same stack with a layer of HfO₂, less this stack's. The learned potential is poor for open 4f shells, so it melted La in place of Nd, and only the DFT relaxation tells the two apart. There Nd is trivalent, with its 4f electrons held in the core, so their levels are left out of the gap.", "check_against_measurements": "This method missed its check: for six elements, differences between mean shifts were 0.32 V off, where 0.25 was allowed and predicting no change gives 0.44. That supports a large change's direction, and not its size. The other quantities are unchecked. No measured shift was compared for Mo. No measured shift was compared for Nd.", "limits": "There is no silicon channel, gate metal or fixed charge, and the layer was put at the interface by hand. The potentials have no explicit long-range electrostatics. PET-MAD's energies favour large dipoles more than r²SCAN's do, so it probably exaggerates differences between layers. The slab's free faces can set its gap. The melt's height is fixed by an assumed volume for each oxide, which the added thickness mostly repeats.", "note": "This is one small glass. Its step scatters from glass to glass by 0.6 to 1.2 V, depending on the layer, so only the mean of many is a prediction. A state's shares are as our DFT code divides it among the atoms, and another division would give other shares.", "caution": "Some of these results are doubtful; see the notes after them.", "zero_of_the_shifts": "The blank only adds HfO₂ to HfO₂, which should shift nothing, yet its vacuum step lies 0.26 ± 0.05 V from that of the stack with no layer, for an unknown cause. So the zero of these shifts is unsure by about that much, and those from the blank were mostly more negative than the measured ones.", "threshold_shift_of_all_cells_V": {"mean": -0.444, "standard_error": 0.076, "cells": 126, "mean_from_the_stack_with_no_layer": -0.181}, "r2SCAN": {"vacuum_step_hafnia_less_silica_eV": -2.333, "slab_gap_eV": 2.786, "highest_filled_state_shares": {"O": 0.95, "Si": 0.0, "Hf": 0.02, "Mo": 0.01, "Nd": 0.02}, "lowest_empty_state_shares": {"O": 0.36, "Si": 0.0, "Hf": 0.08, "Mo": 0.56, "Nd": 0.01}, "threshold_shift_V": 1.056, "largest_force_left_eV_per_angstrom": 0.269, "dopants": {"Mo": {"effective_coordination_number": 4.0, "oxygen_bond_angstrom": 1.79, "share_of_its_oxygens_on_Si": 0.0, "share_of_its_oxygens_on_Hf": 0.56}, "Nd": {"effective_coordination_number": 5.95, "oxygen_bond_angstrom": 2.414, "share_of_its_oxygens_on_Si": 0.41, "share_of_its_oxygens_on_Hf": 0.53}}, "Si_O_Si_bridges": 45, "oxygens_on_one_Si": 7, "O_O_bonds": 0}, "structure_from_the_learned_potentials": {"cell_angstrom": [10.5, 10.5, 30.0], "elements": "O O O O O O Si O Si Si Si O O O O O Si Si Si O O O O O O Si Si Si O O O Si O O O O Si O O O O Si O O O O Si Si O O Si Si O O Si O O O O O Si Si Si Si O O O Si O O O Si O O Hf O O Hf Hf Hf O O O Hf O O O O Hf O O O Hf O O Hf O O O O Hf O Hf O O Hf O O O O O O Hf Hf Hf O Hf Hf O O O Hf Hf O Hf O O O Hf O Hf O O O O O O O O Hf Hf O O Hf O Mo O O Nd Nd O O Nd Nd O O O O O O O O Nd Mo Nd O O", "tags": "01000110010010111010110110011101111010000110111101110000110000011010101022221112112112212212212122211122122221112211111112221112121121212122221111111111111111111111111", "positions_angstrom": [[2.609, 7.785, 8.379], [1.248, 4.958, 13.746], [5.663, 5.964, 8.596], [4.306, 8.141, 6.431], [8.296, 1.01, 6.268], [0.22, 0.492, 11.038], [9.653, 1.969, 13.835], [8.242, 5.737, 7.591], [5.286, 4.387, 8.53], [8.941, 3.43, 11.372], [10.488, 8.053, 6.545], [6.395, 3.799, 7.521], [2.891, 7.167, 12.555], [2.153, 3.563, 5.811], [5.199, 3.713, 9.977], [1.485, 9.885, 9.087], [1.62, 8.056, 12.154], [8.825, 5.439, 6.105], [1.303, 8.294, 9.109], [3.838, 4.085, 7.868], [4.442, 0.686, 10.32], [1.196, 7.781, 10.619], [0.274, 1.742, 6.101], [9.722, 3.5, 14.468], [6.045, 7.937, 12.275], [6.728, 1.001, 6.598], [0.624, 3.317, 6.345], [4.204, 1.111, 11.858], [7.545, 6.955, 9.951], [9.729, 4.608, 12.114], [6.477, 1.127, 8.226], [5.82, 0.187, 9.488], [0.321, 7.729, 13.013], [6.783, 9.508, 10.35], [5.006, 2.567, 12.173], [6.797, 8.0, 7.615], [0.811, 3.417, 9.455], [1.538, 8.068, 6.027], [9.853, 0.628, 8.295], [2.889, 5.972, 6.356], [6.051, 10.086, 6.174], [1.321, 0.598, 12.244], [1.478, 1.936, 9.378], [4.785, 4.361, 5.451], [2.631, 1.559, 12.056], [1.676, 4.382, 10.376], [6.126, 2.852, 10.981], [0.551, 0.631, 9.413], [9.567, 6.902, 5.807], [9.76, 3.162, 10.025], [9.266, 7.692, 13.358], [7.107, 8.048, 11.072], [9.976, 4.324, 5.775], [4.895, 9.647, 8.496], [7.15, 6.618, 8.408], [6.222, 2.207, 5.614], [9.175, 6.174, 14.026], [8.52, 8.184, 11.96], [7.487, 4.775, 5.342], [0.604, 3.731, 7.9], [3.409, 4.463, 6.334], [5.507, 8.925, 7.177], [6.265, 3.812, 5.9], [10.165, 4.913, 13.646], [4.794, 0.033, 12.885], [0.049, 7.833, 8.197], [6.741, 1.4, 10.661], [2.859, 7.511, 6.796], [7.383, 3.841, 11.257], [9.984, 9.557, 6.196], [0.109, 1.54, 17.045], [9.77, 0.587, 6.689], [8.792, 3.603, 22.644], [1.799, 8.854, 22.651], [7.042, 10.268, 23.129], [3.542, 1.208, 24.658], [0.174, 4.277, 17.24], [5.212, 0.078, 16.717], [0.07, 0.387, 18.651], [5.294, 2.355, 24.232], [2.043, 4.45, 18.94], [3.865, 2.491, 20.28], [3.548, 8.899, 24.609], [8.335, 9.76, 16.14], [3.491, 4.949, 21.037], [1.796, 6.132, 22.841], [7.045, 6.459, 24.653], [1.441, 6.856, 19.926], [7.044, 5.018, 23.128], [1.795, 3.604, 22.647], [0.002, 4.385, 20.746], [5.297, 3.601, 22.645], [3.544, 10.267, 23.133], [6.775, 7.821, 20.146], [8.794, 8.852, 22.647], [0.08, 5.515, 18.851], [0.046, 6.459, 24.656], [5.293, 0.881, 22.844], [7.045, 1.209, 24.654], [1.373, 1.747, 19.439], [2.072, 3.213, 20.554], [3.874, 7.756, 20.066], [8.793, 2.356, 24.229], [3.546, 3.65, 24.603], [4.033, 9.222, 16.096], [1.796, 7.603, 24.233], [1.795, 0.882, 22.843], [0.044, 1.21, 24.656], [3.546, 6.457, 24.654], [10.271, 9.514, 16.914], [0.053, 6.892, 17.212], [0.102, 9.698, 20.885], [0.044, 10.269, 23.132], [3.545, 5.018, 23.127], [8.67, 8.579, 20.535], [7.37, 0.886, 17.215], [5.261, 3.875, 20.489], [3.292, 6.085, 19.152], [7.07, 4.834, 21.059], [0.584, 1.27, 13.536], [5.505, 10.254, 18.809], [5.295, 7.604, 24.229], [1.794, 2.355, 24.231], [0.044, 8.9, 24.607], [5.24, 9.142, 20.491], [3.464, 10.044, 21.054], [4.82, 5.092, 13.804], [8.794, 0.879, 22.841], [1.932, 8.747, 20.484], [5.293, 8.853, 22.645], [7.284, 0.777, 19.234], [6.73, 2.56, 19.95], [5.295, 6.13, 22.839], [8.754, 8.823, 14.371], [7.042, 8.901, 24.604], [2.679, 7.141, 17.544], [7.044, 3.652, 24.605], [7.063, 10.204, 21.027], [0.042, 3.651, 24.603], [0.044, 5.019, 23.129], [8.795, 7.604, 24.232], [8.795, 6.131, 22.842], [9.106, 1.882, 19.41], [8.584, 3.577, 20.471], [8.618, 4.614, 18.754], [5.165, 4.996, 15.544], [7.414, 8.388, 17.073], [3.686, 4.478, 16.338], [7.103, 6.526, 18.25], [7.192, 10.48, 12.909], [4.055, 1.591, 16.655], [5.46, 6.662, 16.023], [8.838, 3.043, 16.845], [2.13, 2.759, 17.113], [6.426, 10.092, 15.052], [5.11, 5.184, 18.927], [8.89, 2.116, 12.39], [8.695, 1.109, 14.763], [1.63, 8.274, 15.307], [9.26, 6.998, 19.597], [1.627, 9.444, 18.585], [8.763, 9.869, 19.021], [4.478, 8.337, 14.123], [1.247, 8.179, 16.957], [2.902, 4.778, 12.225], [1.966, 9.63, 12.479], [6.635, 4.119, 16.058]]}, "structure_after_r2SCAN": {"cell_angstrom": [10.5, 10.5, 30.0], "elements": "O O O O O O Si O Si Si Si O O O O O Si Si Si O O O O O O Si Si Si O O O Si O O O O Si O O O O Si O O O O Si Si O O Si Si O O Si O O O O O Si Si Si Si O O O Si O O O Si O O Hf O O Hf Hf Hf O O O Hf O O O O Hf O O O Hf O O Hf O O O O Hf O Hf O O Hf O O O O O O Hf Hf Hf O Hf Hf O O O Hf Hf O Hf O O O Hf O Hf O O O O O O O O Hf Hf O O Hf O Mo O O Nd Nd O O Nd Nd O O O O O O O O Nd Mo Nd O O", "tags": "01000110010010111010110110011101111010000110111101110000110000011010101022221112112112212212212122211122122221112211111112221112121121212122221111111111111111111111111", "positions_angstrom": [[2.609, 7.785, 8.379], [1.211, 4.905, 13.735], [5.663, 5.964, 8.596], [4.306, 8.141, 6.431], [8.296, 1.01, 6.268], [0.219, 0.436, 11.023], [9.592, 1.946, 13.741], [8.242, 5.737, 7.591], [5.286, 4.387, 8.53], [8.922, 3.475, 11.323], [10.488, 8.053, 6.545], [6.395, 3.799, 7.521], [2.859, 7.149, 12.533], [2.153, 3.563, 5.811], [5.203, 3.708, 9.96], [1.502, 9.902, 9.042], [1.583, 8.049, 12.135], [8.825, 5.439, 6.105], [1.305, 8.314, 9.092], [3.838, 4.085, 7.868], [4.405, 0.718, 10.28], [1.183, 7.807, 10.599], [0.274, 1.742, 6.101], [9.627, 3.49, 14.377], [5.958, 8.034, 12.261], [6.728, 1.001, 6.598], [0.624, 3.317, 6.345], [4.165, 1.18, 11.806], [7.5, 6.964, 9.96], [9.698, 4.662, 12.069], [6.477, 1.127, 8.226], [5.801, 0.202, 9.48], [0.257, 7.737, 12.953], [6.761, 9.535, 10.337], [4.942, 2.626, 12.132], [6.797, 8.0, 7.615], [0.794, 3.432, 9.457], [1.538, 8.068, 6.027], [9.853, 0.628, 8.295], [2.889, 5.972, 6.356], [6.051, 10.086, 6.174], [1.302, 0.58, 12.236], [1.452, 1.945, 9.407], [4.785, 4.361, 5.451], [2.588, 1.564, 12.041], [1.653, 4.377, 10.404], [6.111, 2.872, 10.991], [0.551, 0.626, 9.405], [9.567, 6.902, 5.807], [9.721, 3.225, 9.966], [9.208, 7.708, 13.329], [7.032, 8.069, 11.059], [9.976, 4.324, 5.775], [4.895, 9.647, 8.496], [7.15, 6.618, 8.408], [6.222, 2.207, 5.614], [9.143, 6.19, 14.012], [8.443, 8.196, 11.947], [7.487, 4.775, 5.342], [0.604, 3.731, 7.9], [3.409, 4.463, 6.334], [5.507, 8.925, 7.177], [6.265, 3.812, 5.9], [10.123, 4.922, 13.607], [4.768, 0.116, 12.842], [0.049, 7.833, 8.197], [6.707, 1.406, 10.697], [2.859, 7.511, 6.796], [7.354, 3.874, 11.273], [9.984, 9.557, 6.196], [0.032, 1.775, 16.715], [9.77, 0.587, 6.689], [8.762, 3.769, 22.323], [1.77, 9.02, 22.33], [7.013, 10.433, 22.808], [3.513, 1.374, 24.337], [0.093, 4.539, 16.907], [5.044, 0.493, 16.462], [0.074, 0.607, 18.299], [5.264, 2.52, 23.911], [1.959, 4.654, 18.645], [3.834, 2.68, 19.967], [3.518, 9.065, 24.288], [8.243, 9.81, 16.058], [3.446, 5.112, 20.718], [1.766, 6.298, 22.52], [7.016, 6.624, 24.332], [1.46, 7.032, 19.566], [7.014, 5.183, 22.807], [1.765, 3.77, 22.326], [-0.024, 4.595, 20.488], [5.268, 3.767, 22.324], [3.514, 10.432, 22.811], [6.776, 8.023, 19.882], [8.764, 9.018, 22.326], [0.069, 5.741, 18.534], [0.016, 6.624, 24.334], [5.263, 1.046, 22.522], [7.015, 1.375, 24.333], [1.356, 2.027, 19.022], [2.052, 3.423, 20.242], [3.858, 7.901, 19.778], [8.764, 2.521, 23.908], [3.516, 3.815, 24.282], [3.652, 9.81, 15.917], [1.767, 7.769, 23.912], [1.765, 1.047, 22.522], [0.014, 1.375, 24.335], [3.517, 6.622, 24.333], [10.385, 9.717, 16.567], [0.322, 7.152, 16.988], [0.053, 9.886, 20.566], [0.015, 10.434, 22.811], [3.515, 5.183, 22.806], [8.662, 8.81, 20.181], [7.283, 1.14, 16.946], [5.23, 4.055, 20.2], [3.287, 6.251, 18.73], [7.071, 5.015, 20.743], [0.536, 1.235, 13.522], [5.437, 10.474, 18.499], [5.266, 7.77, 23.908], [1.765, 2.52, 23.91], [0.014, 9.066, 24.286], [5.202, 9.296, 20.157], [3.447, 10.213, 20.748], [4.566, 4.62, 13.97], [8.765, 1.044, 22.52], [1.933, 8.91, 20.158], [5.263, 9.018, 22.323], [7.232, 0.981, 18.934], [6.713, 2.753, 19.662], [5.266, 6.295, 22.518], [8.697, 8.876, 14.303], [7.012, 9.066, 24.283], [2.882, 7.596, 17.287], [7.015, 3.817, 24.284], [7.058, 10.396, 20.7], [0.012, 3.817, 24.281], [0.015, 5.185, 22.808], [8.766, 7.77, 23.911], [8.766, 6.297, 22.52], [9.082, 2.047, 19.125], [8.588, 3.737, 20.187], [8.632, 4.761, 18.479], [4.997, 5.153, 15.575], [7.49, 8.274, 16.84], [3.564, 5.012, 16.637], [7.139, 6.544, 18.162], [7.136, 10.422, 12.842], [4.094, 2.157, 16.346], [5.201, 6.882, 15.438], [8.737, 3.234, 16.634], [1.985, 3.096, 16.822], [6.29, 10.11, 15.01], [5.15, 5.439, 18.736], [8.923, 2.125, 12.269], [8.547, 1.094, 14.575], [1.784, 8.35, 14.942], [9.243, 7.192, 19.296], [1.638, 9.722, 18.345], [8.719, 10.051, 18.572], [4.235, 8.635, 14.028], [1.417, 8.492, 16.607], [2.864, 4.83, 12.219], [1.981, 9.615, 12.481], [6.578, 4.575, 16.237]]}, "notes_on_the_results": {"known_limit": "Where our DFT code holds a lanthanide's 4f shell in the core, it uses pslibrary's PAW files with an added f projector. That projector was set by agreement with VASP, so a repeat in VASP isn't wholly independent. "}, "run_times": ["melt and quench of 2 cells with the learned potential PET-MAD, 64 runs (167 atoms): 3,159 to 6,174 s each on 4 vCPUs (AMD EPYC).", "r²SCAN relaxation in our DFT code, 128 runs (167 atoms): 173 to 892 s each on 16 vCPUs (AMD EPYC, Intel Xeon).", "HSE06 single point in our DFT code, 4 runs (167 atoms): 528 to 905 s each on 16 vCPUs (AMD EPYC)."]}